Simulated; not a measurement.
{"formula": "Ca2NbN3", "space_group": "C2/c", "property": "Seebeck coefficient against doping and temperature", "of": {"carriers": "holes"}, "method": {"name": "Boltzmann equation at a constant relaxation time, on HSE06's bands with spin–orbit coupling, as our own script fitted them to its levels and r²SCAN's", "program": "The DFT code and BoltzTraP2 26.3.1", "known_error": "In our only tests with gaps over 1 eV in r²SCAN, on three oxides and TiCoSb, whose gaps reach 2.2 eV, it fell short of all 14 measured coefficients, typically by a third."}, "notes": ["BoltzTraP2 interpolated the bands from 314 k-points that symmetry leaves distinct, and misses further points near the edges by about 1 meV.", "Each mass is that of one parabolic band with as many holes and the same conductivity or Seebeck coefficient.", "The values without an axis are for grains of all orientations side by side. In so low a symmetry the axes are the conductivity's principal ones, which are found anew at each doping and temperature.", "While one sign of carrier conducts, the coefficient depends on how the relaxation time changes with energy, and not on its length. The second set of values has scattering in proportion to the density of states, which in doped crystals missed measurements by more, nearly always falling short, and sometimes had the wrong sign.", "The highest power factor is sought among the dopings of 10¹⁷ to 10²¹ per cm³ that give the coefficient the carriers' own sign, and leave the Fermi level within 0.5 eV of the gap.", "Doping only moves the Fermi level in the static crystal's bands, which is crude at 10²¹ per cm³. Phonon drag and polarons are left out, and whether the crystal can be so doped or so heated isn't calculated.", "The remaining notes are on the crystal's structure and ground state.", "The gap in r²SCAN is typically 20 to 30% too narrow, by our tests."], "caution": "The crystal's structure or ground state is in some doubt; see the notes after the results.", "values": {"net_doping_per_cm3": [1e+18, 1e+19, 1e+20, 1e+21], "seebeck_coefficient_microvolt_per_K": {"300 K": [449, 256, 96, 24], "600 K": [544, 347, 166, 48], "900 K": [601, 404, 215, 72]}, "seebeck_coefficient_with_scattering_by_density_of_states_microvolt_per_K": {"300 K": [394, 205, 61, -5], "600 K": [486, 290, 114, -7], "900 K": [538, 341, 154, 2]}, "seebeck_coefficient_by_axis_microvolt_per_K": {"best conducting": {"300 K": [450, 257, 98, 24], "600 K": [547, 350, 169, 47], "900 K": [604, 407, 218, 69]}, "second": {"300 K": [447, 254, 93, 22], "600 K": [539, 342, 160, 48], "900 K": [595, 398, 209, 74]}, "third": {"300 K": [446, 253, 92, 21], "600 K": [537, 340, 157, 53], "900 K": [593, 396, 207, 86]}}, "conductivity_over_relaxation_time_1e18_per_ohm_m_s": {"300 K": [0.048, 0.47, 4.5, 33], "600 K": [0.045, 0.45, 4.3, 31], "900 K": [0.041, 0.41, 4.0, 28]}, "conductivity_over_relaxation_time_by_axis_1e18_per_ohm_m_s": {"best conducting": {"300 K": [0.095, 0.94, 9.0, 71], "600 K": [0.09, 0.9, 8.7, 66], "900 K": [0.084, 0.84, 8.1, 58]}, "second": {"300 K": [0.027, 0.26, 2.4, 15], "600 K": [0.024, 0.24, 2.3, 15], "900 K": [0.022, 0.22, 2.0, 13]}, "third": {"300 K": [0.022, 0.22, 2.1, 12], "600 K": [0.02, 0.2, 1.9, 12], "900 K": [0.018, 0.18, 1.7, 11]}}, "fermi_level_below_the_valence_band_top_eV": {"300 K": [-0.07, 0.0, 0.1, 0.4], "600 K": [-0.2, -0.07, 0.08, 0.39], "900 K": [-0.35, -0.17, 0.03, 0.36]}, "conductivity_mass_in_electron_masses": {"300 K": [0.59, 0.59, 0.63, 0.86], "600 K": [0.63, 0.63, 0.65, 0.91], "900 K": [0.68, 0.69, 0.71, 1.0]}, "seebeck_mass_in_electron_masses": {"300 K": [0.71, 0.71, 0.74, 0.78], "600 K": [0.74, 0.74, 0.76, 0.81], "900 K": [0.77, 0.77, 0.78, 0.82]}, "highest_power_factor_over_relaxation_time_1e10_W_per_m_K2_s": {"300 K": 4.3, "600 K": 12, "900 K": 21}, "doping_at_that_power_factor_per_cm3": {"300 K": 6e+19, "600 K": 2e+20, "900 K": 3e+20}, "seebeck_coefficient_at_that_power_factor_microvolt_per_K": {"300 K": 129, "600 K": 133, "900 K": 146}, "gap_of_these_bands_eV": 2.05}, "structure": {"cell": {"a": 10.343, "b": 6.724, "c": 5.949, "beta": 116.94}, "sites": [["Ca", "8f", 0.1672, 0.0837, 0.0798], ["Nb", "4e", 0, 0.4195, 0.25], ["N", "4e", 0, 0.1332, 0.25], ["N", "8f", 0.1416, 0.4385, 0.0617]], "relaxed_in": "r²SCAN", "starting_structure": "a guess, made by putting other elements into another crystal's structure, and relaxing or resizing it with learned potentials"}, "ground_state": {"method": "r²SCAN", "program": "dft", "energy_above_hull_meV_per_atom": 17, "magnetic_order": "none"}, "notes_on_the_results": {"notes": ["The bands are r²SCAN's, corrected by a fit to HSE06's own levels at 42 k-points. Near the edges the fit misses a point that is left out of it by about 2 meV, on average.", "The bands have a gap of 2.05 eV, against a gap of 1.44 eV in r²SCAN with spin–orbit coupling.", "Within 0.3 eV of their top, the valence bands have maxima at Γ (one valley).", "The remaining notes are on the crystal's structure and ground state.", "The crystal lies 17 meV per atom above another structure of this formula, one from our own calculations in space group Cc."]}, "run_times": {"this_property": ["r²SCAN+SOC single point with band energies, 5 runs (12 atoms, 48 k-points): from 13 s (bands at 10 k-points) to 26 s (bands at 121 k-points) on 16 vCPUs (AMD EPYC), summing to 1.7 min.", "Gaussian-process model of a hybrid's correction to the bands, 3 runs: 1 s each on 4 vCPUs (Intel Xeon), summing to 3 s.", "HSE06+SOC single point with band energies, 2 runs (12 atoms, 3×3×3 k-mesh, light settings): 65 s (bands at 14 k-points) and 83 s (bands at 18 k-points) on 16 vCPUs (AMD EPYC).", "BoltzTraP2, band interpolation and Boltzmann transport (12 atoms, 6 bands, 314 irreducible k-points): 5 s on 4 vCPUs (Intel Xeon).", "BoltzTraP2, band interpolation and search for valleys (12 atoms, 6 bands, 314 irreducible k-points): 4 s on 4 vCPUs (Intel Xeon).", "Together these used 67 vCPU-minutes."]}}